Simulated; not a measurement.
{"property": "adsorption energy", "adsorbate": "MeNH2", "adsorbate_name": "methylamine", "adsorbate_formula": "CH5N", "surface": "bare NiSi(010), in the setting Pnma, whose b is the shortest axis", "series": ["Adsorption of ammonia and the methylamines on bare NiSi(010), in the setting Pnma, whose b is the shortest axis, changing the number of methyl groups", "Adsorption of ammonia and the primary amines, RNH2, on bare NiSi(010), in the setting Pnma, whose b is the shortest axis, changing the group R", "Adsorption of MeNH2 on bare silicides and aluminides, changing the compound"], "definition": "The energy of the slab with one adsorbate, less those of the relaxed clean slab and the free adsorbate, so that a negative one means binding. It has no zero-point, thermal or spin–orbit term.", "method": "Plane-wave PAW DFT, with a dipole correction and Gaussian smearing of 0.2 eV, extrapolated to none. r²SCAN+rVV10 relaxed the slabs at a cutoff of 570 eV with a shifted 2×2 mesh, and their energies are single points with a shifted 3×3 mesh. rev-vdW-DF2, vdW-DF2 and RPBE each relaxed the lowest structure and its references again, with no search of its own (so a looser form may be lower in it) and with the slab scaled to its own lattice, at 510 eV (570 for vdW-DF2). The free adsorbate is in a box, at Γ with 0.01 eV of smearing. The DFT code's cutoffs are the middle of a smooth edge, and its single points have its search for lower electronic states. The slab's runs have no spin.", "slab": "The slab was cut from the bulk crystal, with 5 atomic layers. The lowest 2 are held at the bulk's places. Its cell has 40 Ni and 40 Si, and one adsorbate on one side, which is 0.89 per nm².", "search": "The learned potential PET-MAD with D3 and another learned potential proposed poses from 240 starts and 48 further moves. DFT took a few steps in 10 trials, and went on to relax 5. The search was for the whole molecule, and didn't look for its reactions, whose products may lie much lower. Starts were put in contact, so a barrier may lie between the gas and a structure here.", "known_errors": "This sort of face wasn't checked against measurements. On others r²SCAN+rVV10 mostly bound small adsorbates too strongly, with mean errors of 23% for atoms, radicals and CO on bare metals, 31% for other molecules there and 41% on bare conducting compounds. Against the RPA on its own structures, on Cu, Ru, Mo and TiN, r²SCAN+rVV10 bound molecules more strongly by 0.42 eV on average (44%, in 38 cases), and atoms and radicals by 0.45 eV (12%, in 17). rev-vdW-DF2 did so by 21% and 13%. In 70 random cases, two searches that were at least as thorough as this one differed by over 0.05 eV in five (by up to 1.2 eV, or about 50%), and in a sixth only one of them found a minimum with the molecule whole. So a lower structure is missed in a few per cent or more. In 25 cases, 1.3 to 2 times the area moved the energy by 0.02 eV on average (1%), and 0.19 at most. On ten metallic faces two more held layers moved CO's and O's energies by 0.06 eV on average (2%), and by 0.13 at most.", "notes": ["This five-layer slab takes a (1×2) distortion of up to 0.5 Å, which is calculated and not a measured one, and an adsorbate can change it.", "The energies here count from a higher, metastable form."], "adsorption_energy_eV": {"r²SCAN+rVV10": -1.64, "rev-vdW-DF2": -1.44, "vdW-DF2": -1.01, "RPBE": -0.85}, "agreement": "The 4 functionals agree on the sign. They span 0.79 eV, or 48% of r²SCAN+rVV10's value.", "log10_of_the_desorption_rate_per_s": {"about": "Only an estimate, which takes the binding energy for the barrier. Its prefactor of 1e15 per second is assumed, and could be off by two or three powers of ten. Each 0.1 eV of error in the energy is about another, and r²SCAN+rVV10 mostly binds too strongly, so the true rate is probably higher, and may lie outside the range. A reaction may come first.", "150 °C": {"r²SCAN+rVV10": -5, "range_over_the_functionals": [-5, 5]}, "300 °C": {"r²SCAN+rVV10": 1, "range_over_the_functionals": [1, 8]}}, "in_r²SCAN+rVV10": {"geometry": {"about": "A bond here is a distance within 0.4 Å of the sum of two covalent radii, or 0.3 Å with H.", "binding": "Its N is bonded to 1 Si of the surface.", "bonds_to_the_surface": {"adsorbate N (which had bonds to 1 C and 2 H) to surface Si": {"ang": [1.93], "bond_index_ICOBI": [0.55]}}, "height_of_its_lowest_N_over_the_outermost_Ni_and_Si_ang": 1.76, "its_most_changed_bonds_free_and_adsorbed_ang": {"C–N": [[1.462, 1.484]], "N–H": [[1.012, 1.024], [1.012, 1.023]], "C–H": [[1.098, 1.089], [1.09, 1.088], [1.09, 1.09]]}, "angles_free_and_adsorbed_deg": {"at its bonded N": [[106.2, 110.2, 110.2], [105.5, 111.1, 111.2]]}, "largest_move_in_the_slab_but_for_H_ang": {"Si": 0.08}, "shortest_distance_to_its_periodic_images_ang": 7.58}, "parts_of_the_energy_eV": {"straining_the_slab": 0.05, "straining_the_adsorbate": 0.04, "joining_the_two_in_those_shapes": -1.73}, "rVV10's_term_within_the_whole_eV": -0.24, "bader_charges_e": {"net_on_the_adsorbate's_atoms": -0.03, "at_its_closest_bonds_before_and_after": {"adsorbate N (which had bonds to 1 C and 2 H)": [-1.03, -1.31], "surface Si": [0.27, 0.73]}}, "dipole_of_the_free_adsorbate_debye": 1.31, "work_function_clean_and_covered_eV": [4.81, 3.88], "other_relaxed_structures": [{"binding": "Its N is bonded to 1 Si of the surface.", "closest_bonds": ["adsorbate N (which had bonds to 1 C and 2 H) to surface Si, 1.94 Å"], "energy_from_the_same_zero_eV": -1.6}, {"binding": "Its N is bonded to 1 Ni of the surface.", "closest_bonds": ["adsorbate N (which had bonds to 1 C and 2 H) to surface Ni, 2.04 Å"], "energy_from_the_same_zero_eV": -1.25}], "structure": {"about": "In Å, from the slab's nearest atom, with z along the outward normal.", "cell_ang": [[10.179, 0.0, 0.0], [0.0, 11.095, 0.0], [0.0, 0.0, 24.0]], "adsorbate": ["C -0.23 -0.01 2.87", "N 0.38 -0.75 1.74", "H 0.01 -0.51 3.82", "H 0.16 1.00 2.87", "H -1.31 0.02 2.73", "H 0.05 -1.72 1.71", "H 1.39 -0.81 1.84"], "nearest_atoms_of_the_slab": ["Si 0.00 0.00 0.00", "Si 2.58 -2.71 0.02", "Ni 0.86 -4.11 -0.03", "Ni -1.70 1.45 -0.05", "Si -2.52 -2.66 0.09", "Ni 0.97 -1.65 -1.44", "Ni 0.89 2.19 -0.13", "Ni -1.58 -1.05 -1.35", "Ni 3.41 1.44 -0.01", "Si 1.91 0.56 -1.43", "Si -0.66 -3.26 -1.46", "Ni 3.53 -1.05 -1.39"]}}, "as_the_other_functionals_relaxed_it": {"rev-vdW-DF2": {"lattice_longer_by_percent": 0.9, "bond_from_its_N_to_Si_ang": 1.96, "clean_slab's_largest_move_from_r²SCAN+rVV10's_scaled_one_ang": 0.5}, "vdW-DF2": {"lattice_longer_by_percent": 4.0, "bond_from_its_N_to_Si_ang": 2.02, "clean_slab's_largest_move_from_r²SCAN+rVV10's_scaled_one_ang": 0.5}, "RPBE": {"lattice_longer_by_percent": 1.8, "bond_from_its_N_to_Si_ang": 2.0}}, "orbital_levels_from_the_vacuum_eV": {"about": "An empty level within 1.2 eV of the vacuum is left out.", "r²SCAN+rVV10": {"free_adsorbate": {"highest_filled": -5.67}}}, "runs_below": "They are those on the slab with its adsorbate, and any that ran out of memory. The references' had like inputs, and are left out with their warnings. The first steps were stopped after six on purpose, which the DFT code can call a failure.", "run_times": ["relaxations with a learned potential, and not DFT (87 atoms): 19 s on one shared H100.", "search for poses with the learned potential PET-MAD-S 1.6.0 and D3 (87 atoms): 963 s on 16 vCPUs (Intel Xeon).", "r²SCAN+rVV10 first steps from several poses in the DFT code, 3 runs (87 atoms): 343 to 969 s each on 8 vCPUs (AMD EPYC, Intel Xeon).", "r²SCAN+rVV10 relaxation, 4 runs (87 atoms): 80 to 309 s each on 8 vCPUs (AMD EPYC, Intel Xeon).", "r²SCAN+rVV10 single point, 4 runs (87 atoms): 400 to 783 s each on 8 vCPUs (AMD EPYC, Intel Xeon).", "rev-vdW-DF2 relaxation (87 atoms): 226 s on 8 vCPUs (AMD EPYC).", "rev-vdW-DF2 single point (87 atoms): 99 s on 8 vCPUs (AMD EPYC).", "vdW-DF2 relaxation (87 atoms): 256 s on 8 vCPUs (AMD EPYC).", "vdW-DF2 single point (87 atoms): 514 s on 8 vCPUs (Intel Xeon).", "RPBE relaxation (87 atoms): 258 s on 8 vCPUs (AMD EPYC).", "RPBE single point (87 atoms): 95 s on 8 vCPUs (AMD EPYC)."]}